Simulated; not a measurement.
{"formula": "Cs4Cu3F10", "space_group": "C2", "property": "relaxed structure and formation energy", "method": {"name": "r²SCAN", "program": "dft", "known_error": "On oxides and halides in our tests, it missed measured formation enthalpies by 0.07 eV per atom and volumes by 1% on average. Its competing phases and elements may have used any of our builds. Put on one zero, their energies agreed within 0.13 meV per atom in nine of ten, but about one magnetic run in fifty ended in another state."}, "notes": ["The hull is built from a list of measured and predicted phases of these elements, in the same method. Most of those were relaxed by a learned potential and then loosely by DFT, which in a few left the potential's cell as it was.", "In our tests the cohesive energies of 22 transition metals missed by 0.4 eV per atom on average, and a compound carries its elements' errors in proportion.", "A label such as Cs1 counts that element's sites, in the structure's order.", "The formation energy is relative to bcc Cs, fcc Cu and F₂ molecules.", "r²SCAN can choose the wrong magnetic order, or give one to a crystal that really has none."], "caution": "Some of these results are doubtful; see the notes after them.", "values": {"formation_energy_eV_per_atom": -2.429, "energy_above_hull_meV_per_atom": 3, "cohesive_energy_eV_per_atom": 3.79, "band_gap_eV": 1.24, "gap_is_direct": false, "least_direct_gap_eV": 1.25, "density_g_per_cm3": 4.86, "volume_Å3_per_atom": 18.33, "magnetic_order": "ferromagnetic", "kind_of_order_is_decided_in_this_method": false, "net_moment_μB_per_formula_unit": 3.0, "dimensions_of_bonding": 3, "is_polar": true, "nearest_neighbours_Å": {"Cu–F": 1.88, "Cs–F": 3.01}, "neighbours": {"Cs1": "10 F at 3.01 to 3.34 Å", "Cs2": "11 F at 3.07 to 3.49 Å", "Cu1": "6 F (2 at 1.90, 2 at 1.94 and 2 at 2.35 Å) [CuF₆ octahedron, uneven bonds, angles 76 to 99°]", "Cu2": "6 F at 1.88 to 2.42 Å [CuF₆ octahedron, uneven bonds, angles 72 to 99°]", "F1 and F2": "2 Cu (1 at 1.90 to 1.91 and 1 at 2.35 to 2.42 Å) (78 to 80° apart) and 4 Cs at 3.02 to 3.23 Å", "F3": "2 Cu at 1.94 and 2.05 Å (87° apart) and 4 Cs at 3.06 to 3.34 Å", "F4": "1 Cu at 1.88 Å and 5 Cs at 3.01 to 3.49 Å", "F5": "2 Cu at 1.92 and 2.20 Å (175° apart) and 4 Cs at 3.02 to 3.23 Å"}, "shortest_distances_of_other_pairs_Å": {"Cu–Cu": 2.76, "Cs–Cu": 3.66, "Cs–Cs": 3.91}, "lowest_mixture_of_other_formulas": [{"formula": "CsCuF3", "space_group": "I4/mcm", "share_of_atoms": 0.588, "formation_energy_eV_per_atom": -2.352, "structure_is_by_analogy": true}, {"formula": "Cs2CuF4", "space_group": "Cmce", "share_of_atoms": 0.412, "formation_energy_eV_per_atom": -2.546, "structure_is_by_analogy": true}], "energy_above_that_mixture_meV_per_atom": 3}, "measured": ["Measured at an unlisted temperature, in space group P-1: a = 6.268 Å, b = 7.737 Å, c = 7.913 Å, α = 114.20°, β = 90.24° and γ = 113.86° (Kissel and Hoppe, Zeitschrift für anorganische und allgemeine Chemie 561, 12, 1988; COD 1540256). The relaxed volume is 0.5% smaller. The relaxed crystal has another symmetry than the measured one: its cell's shape differs by strains of up to 0.7%, and its atoms are displaced by up to 0.21 Å.", "Measured on Cs4Cu3F10 (P-1): volume 18.43 Å³/atom (diffraction)."], "structure": {"cell": {"a": 14.046, "b": 6.253, "c": 7.945, "beta": 116.68}, "sites": [["Cs", "4c", 0.0363, 0, 0.2893], ["Cs", "4c", 0.1874, 0.5049, 0.7834], ["Cu", "2a", 0, 0.4775, 0], ["Cu", "4c", 0.1956, 0.5057, 0.312], ["F", "4c", 0.0637, 0.4999, 0.3282], ["F", "4c", 0.1059, 0.2668, 0.047], ["F", "4c", 0.1129, 0.6893, 0.0776], ["F", "4c", 0.1815, 0.0107, 0.7247], ["F", "4c", 0.2491, 0.7821, 0.5043]], "relaxed_in": "r²SCAN", "before_relaxation": {"source": "a measured one from the Crystallography Open Database", "space_group": "P-1", "cell": {"a": 6.268, "b": 7.737, "c": 7.913, "alpha": 114.2, "beta": 90.24, "gamma": 113.86}, "sites": [["Cs", "2i", 0.188, 0.3757, 0.7853], ["Cs", "2i", 0.4656, 0.9311, 0.7142], ["Cu", "1a", 0, 0, 0], ["Cu", "2i", 0.1993, 0.3981, 0.3118], ["F", "1g", 0, 0.5, 0.5], ["F", "1h", 0.5, 0.5, 0.5], ["F", "2i", 0.063, 0.121, 0.317], ["F", "2i", 0.097, 0.777, 0.933], ["F", "2i", 0.32, 0.64, 0.276], ["F", "2i", 0.325, 0.23, 0.063]]}}, "notes_on_the_results": {"notes": ["DFT reaches this structure both by itself and after a learned potential has taken the relaxation's first steps. No distortion of lower symmetry was looked for, except any that an order of spins or orbitals brings, so the crystal may be unstable against one.", "The lowest orders that were compared lie within 1 meV per magnetic atom of each other, so in this method the crystal would order only below about 10 K, if at all, unless other pairs of spins couple more strongly.", "The crystal's relaxation began in space group P-1 with 17 atoms in the primitive cell, and didn't keep that symmetry.", "Through its 6 F, Cu1 shares faces with 2 Cu. Through its 6 F, Cu2 shares a face with 1 Cu, and corners with 2 Cu (Cu–F–Cu 175°). That count leaves out Cs.", "Another structure of this formula, one from the Materials Project in space group C2/m, lies 4 meV per atom above the crystal, which counts as a tie, and has nearly the same volume.", "The magnetic order is undecided, since an order that lay near or below parallel spins in rougher runs has no final run on this structure.", "The band gap is indirect, from the zone-boundary point k = (0, 0, 0.5) to the zone-boundary point k = (1, 0, 0). Both edges of the gap belong to the minority spin. The least direct gap within one spin lies at the zone-boundary point k = (1, 0, 0). Here k is in the reciprocal axes of the conventional cell.", "Without a U, the gap in r²SCAN of a compound with moments on an open d shell can be several times too narrow."]}, "run_times": {"relaxation_and_ground_state": ["r²SCAN single point, 24 runs: from 8 s (17 atoms, 36 k-points, spin-polarised) to 42 s (17 atoms, 144 k-points, spin-polarised) on 16 vCPUs, summing to 7.2 min.", "r²SCAN relaxation, 10 runs (spin-polarised): from 16 s (17 atoms, 36 k-points, 5 steps) to 58 s (34 atoms, 32 k-points, 8 steps) on 16 vCPUs (AMD EPYC), summing to 6.5 min.", "r²SCAN single point with band energies, 2 runs (17 atoms, 144 k-points, spin-polarised): 37 s (bands at 14 k-points) and 61 s (bands at 100 k-points) on 16 vCPUs (AMD EPYC).", "Together these used 4.1 vCPU-hours."]}}